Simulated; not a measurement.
{"formula": "BiInO4", "space_group": "Cmmm", "property": "a calculation that gave no result", "of": {"calculation": "the Boltzmann equation for a metal", "settings": {"spin-orbit": false, "functional": "r2SCAN"}}, "method": {"name": "An attempt at harmonic phonons and their coupling to the electrons by linear response in r²SCAN, without spin–orbit coupling, and then at the Boltzmann equation", "program": "dft"}, "caution": "The crystal's structure or ground state is in some doubt; see the notes after the results.", "structure": {"cell": {"a": 6.795, "b": 7.052, "c": 3.347}, "sites": [["Bi", "2a", 0, 0, 0], ["In", "2c", 0.5, 0, 0.5], ["O", "4g", 0.303, 0, 0], ["O", "4j", 0, 0.1907, 0.5]], "relaxed_in": "r²SCAN", "starting_structure": "a calculated one from the Open Quantum Materials Database"}, "ground_state": {"method": "r²SCAN", "program": "dft", "energy_above_hull_meV_per_atom": 27, "magnetic_order": "none"}, "notes_on_the_results": {"notes": ["No value is given. The calculation couldn't be completed. There were 2 runs, in which the phonons' mesh, the k-points and the Fermi surface's mesh stood for supercells of the following widths. At 12, 36 and 83 Å, the run couldn't be completed. At 13, 27 and 107 Å, the same happened.", "The remaining notes are on the crystal's structure and ground state.", "The ground state's bands, in r²SCAN, touch or overlap only slightly, and that functional can close a real gap."]}, "run_times": {"this_calculation": ["r²SCAN single point, 3 runs (6 atoms): from 6 s (512 k-points) to 13 s (1,100 k-points) on 4 vCPUs, summing to 27 s.", "r²SCAN relaxation (6 atoms, 216 k-points, 4 steps): 8 s on 4 vCPUs (Intel Xeon).", "r²SCAN DFPT electron–phonon coupling with its ground state, Boltzmann resistivity and Eliashberg equations, stopped by an error, 2 runs (6 atoms): 23 min (432 k-points, 16-point q-mesh) and 40 min (288 k-points, 36-point q-mesh) on 60 vCPUs (Intel Xeon).", "Together these used 62 vCPU-hours."]}}